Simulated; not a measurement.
{"formula": "LiZnNbO4", "space_group": "P4_322", "property": "effective masses", "method": {"name": "r²SCAN without spin–orbit coupling or phonons, as the bare bands' conductivity masses, averaged over each edge's carriers at 300 K", "program": "The DFT code and BoltzTraP2 26.3.1", "known_error": "In our tests against HSE06 with spin–orbit coupling, r²SCAN's mean masses were 8% off for the electrons of 12 semiconductors and 13% off for the holes of nine, which were mostly too light."}, "notes": ["A carrier's mass is the harmonic mean over directions.", "The distance to the next band is the least at one k-point, among the states within 0.1 eV of the edge.", "The remaining notes are on the crystal's structure and ground state.", "In a wide-gap oxide of Ti, V, Nb, Ta, Mo or W, the gap in r²SCAN is typically 0 to 15% below the measured edge of absorption, by our tests."], "structure": {"cell": {"a": 6.075, "c": 8.356}, "sites": [["Li", "4a", 0, 0.2153, 0], ["Zn", "4c", 0.2589, 0.2589, 0.625], ["Nb", "4b", 0.5, 0.2128, 0], ["O", "8d", 0.0163, 0.2631, 0.2529], ["O", "8d", 0.2657, 0.4816, 0.0159]], "relaxed_in": "r²SCAN", "starting_structure": "a measured one from the Crystallography Open Database"}, "values": {"electron_mass_mₑ": 1.1, "electron_masses_by_direction_mₑ": {"in the ab plane": 1.2, "along c": 0.87}, "electron_density_of_states_mass_mₑ": 1.0, "effective_density_of_conduction_states_at_300_K_per_cm3": 2.6e+19, "conduction_bottom_at": "Γ", "distance_to_the_next_conduction_band_eV": 0.51, "hole_mass_mₑ": 3.0, "hole_masses_by_direction_mₑ": {"in the ab plane": 4.0, "along c": 1.9}, "hole_density_of_states_mass_mₑ": 2.9, "effective_density_of_valence_states_at_300_K_per_cm3": 1.2e+20, "valence_top_at": "M", "distance_to_the_next_valence_band_eV": 0.13}, "ground_state": {"method": "r²SCAN", "program": "dft", "energy_above_hull_meV_per_atom": 0, "magnetic_order": "none"}, "run_times": {"this_property": ["r²SCAN single point with band energies, 5 runs (28 atoms, 36 k-points): from 11 s (bands at 30 k-points) to 55 s (bands at 320 k-points) on 16 vCPUs (AMD EPYC), summing to 2.9 min.", "BoltzTraP2, band interpolation and Boltzmann transport (28 atoms, 10 bands, 267 irreducible k-points): 4 s on 4 vCPUs (AMD EPYC).", "Together these used 46 vCPU-minutes."]}}